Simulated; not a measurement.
{"formula": "NdAsO4", "space_group": "I4_1/a", "property": "lattice thermal conductivity", "of": {"temperature_K": 300}, "method": {"name": "the phonons' Boltzmann equation with three-phonon, four-phonon and isotope scattering, and wave-like tunnelling between branches, on forces from r²SCAN", "program": "Our DFT code, phono3py 4.13 and FourPhonon 1.3, with our own scripts for the force constants", "known_error": "In our test of r²SCAN near 300 K on 44 crystals that are bonded in three dimensions, it lay typically 13% above single crystals' measured values and 50% above polycrystals', and one in ten was off by a factor of 2."}, "notes": ["The crystal is taken as perfectly ordered, and any mixing of its elements on one kind of site, as in a solid solution, would usually lower the conductivity, and greatly if their masses differ widely.", "The conductivity is a mean over directions, for the perfect lattice as it is at 0 K, whether or not that survives to this temperature.", "The force constants were fitted to the forces in 118 randomly displaced supercells, with Born charges found by perturbation theory in our DFT code with r²SCAN.", "The strongest bonds set the cubic forces' share, which says little of a loosely held atom.", "The carriers' medians are weighted by the heat that each mode carries, and that of the free path needn't be the product of the other two. These medians follow whichever modes still carry the heat, so more scattering can raise them.", "Branches are counted from the lowest at each wavevector.", "The phonons' mesh has 810 wavevectors, and a listed mode's share of the heat is that of all its equivalent wavevectors together. The modes nearest Γ also stand for the longer waves that the mesh misses, so their shares, and those of the lowest frequencies, depend on the mesh.", "Tunnelling between branches is in the conductivity, and is left out of the shares of the heat and of the medians.", "The 4f levels of Nd, which scatter phonons and hold heat in a real crystal, are left out.", "Wavevectors q are in the reciprocal axes of the conventional cell.", "Our tests of these vibrations against measurement had no crystal with a partly filled 4f shell in the core.", "The remaining notes are on the crystal's structure and ground state.", "Nd is calculated as trivalent, with its 4f electrons held in the core, so their moment and levels are left out. Its PAW file is pslibrary's, regenerated with an added f projector that was set by agreement with VASP.", "The gap in r²SCAN is usually too narrow, but the 4f levels that are left out, above all Pr's and Tb's, can really lie inside a wide gap, and make the real one narrower still."], "values": {"conductivity_W_per_m_K": 8.6, "conductivity_by_axis_W_per_m_K": {"a": 9.4, "b": 9.4, "c": 6.8}, "isotopically_pure_conductivity_W_per_m_K": 8.7, "conductivity_in_100_nm_grains_W_per_m_K": 5.5, "conductivity_by_axis_within_one_100_nm_grain_W_per_m_K": {"a": 6.1, "b": 6.1, "c": 4.5}, "frequency_below_which_heat_is_carried_in_100_nm_grains_cm-1": {"50%": 89, "90%": 232}, "percent_of_heat_by_the_lowest_three_branches_in_100_nm_grains": 64, "lattice_thermal_diffusivity_mm2_per_s": 3.6, "isochoric_heat_capacity_MJ_per_m3_K": 2.41, "heat_carriers": {"median_free_path_nm": 41, "median_speed_km_per_s": 3.1, "median_lifetime_ps": 11, "percent_of_heat_capacity_that_carries_half_the_heat": 1.1}, "frequency_below_which_heat_is_carried_cm-1": {"50%": 69, "90%": 185}, "percent_of_heat_by_frequency_cm-1": {"0 to 50": 33, "50 to 100": 38, "100 to 150": 15, "150 to 200": 6, "200 to 250": 3, "250 to 300": 2, "over 300": 4}, "percent_of_heat_by_branch": {"1": 26, "2": 25, "3": 24, "4": 3, "5": 4, "6": 4, "7 to 36": 14}, "modes_that_carry_the_most_heat": [{"branch": 3, "at": "q = (1/9, 0, 0)", "equivalent_wavevectors": 4, "frequency_cm-1": 45, "speed_km_per_s": 6.3, "lifetime_ps": 40, "percent_of_heat": 5.2}, {"branch": 2, "at": "q = (1/9, 0, 0)", "equivalent_wavevectors": 4, "frequency_cm-1": 25, "speed_km_per_s": 4.5, "lifetime_ps": 66, "percent_of_heat": 4.3}, {"branch": 3, "at": "q = (1/9, 0, 1/5)", "equivalent_wavevectors": 8, "frequency_cm-1": 56, "speed_km_per_s": 6.0, "lifetime_ps": 19, "percent_of_heat": 3.5}, {"branch": 2, "at": "q = (1/9, 0, 1/5)", "equivalent_wavevectors": 8, "frequency_cm-1": 33, "speed_km_per_s": 3.7, "lifetime_ps": 36, "percent_of_heat": 2.6}, {"branch": 1, "at": "q = (1/9, 1/9, 0)", "equivalent_wavevectors": 4, "frequency_cm-1": 29, "speed_km_per_s": 3.8, "lifetime_ps": 66, "percent_of_heat": 2.5}, {"branch": 3, "at": "q = (0, 0, 1/5)", "equivalent_wavevectors": 2, "frequency_cm-1": 33, "speed_km_per_s": 5.8, "lifetime_ps": 60, "percent_of_heat": 2.3}, {"branch": 1, "at": "q = (1/9, 0, 1/5)", "equivalent_wavevectors": 8, "frequency_cm-1": 27, "speed_km_per_s": 3.0, "lifetime_ps": 51, "percent_of_heat": 2.3}, {"branch": 3, "at": "q = (1/9, 1/9, 1/5)", "equivalent_wavevectors": 8, "frequency_cm-1": 73, "speed_km_per_s": 5.8, "lifetime_ps": 12, "percent_of_heat": 1.9}], "heat_capacity_weighted_anharmonic_linewidth_percent_of_frequency": 1.2, "cubic_forces_at_classical_thermal_displacements_percent_of_harmonic": 14, "four_phonon_percent_of_heat_carrying_phonons_scattering": 3, "tunnelling_percent_of_conductivity": 3}, "structure": {"origin_choice": 2, "cell": {"a": 5.121, "c": 11.634}, "sites": [["Nd", "4a", 0, 0.25, 0.125], ["As", "4b", 0, 0.25, 0.625], ["O", "16f", 0.1351, 0.004, 0.7024]], "relaxed_in": "r²SCAN", "starting_structure": "a calculated one from the Materials Project"}, "ground_state": {"method": "r²SCAN", "program": "our DFT code", "energy_above_hull_meV_per_atom": 0, "magnetic_order_without_4f_moments": "none"}, "notes_on_the_results": {"notes": ["The conductivity would be 3% higher without four-phonon scattering, and unchanged in the relaxation-time approximation.", "Our own correction for the longest sound waves, which phono3py's mesh samples poorly, gives 13% of the conductivity.", "The grains' walls are taken to scatter every phonon. The conductivity in grains includes 0.23 W/(m K) of tunnelling, which was calculated again with the walls' scattering added to the modes' widths. The values by axis within one grain include tunnelling.", "By the fitted force constants, the lowest optical mode at Γ is 120 cm⁻¹, moving the atoms mostly perpendicular to c, with 85% of its kinetic energy on Nd; and the lowest mode of the waves that double the cell, at the zone-boundary point q = (0, 0, 1), is 80 cm⁻¹, moving the atoms mostly perpendicular to c, with 73% of its kinetic energy on Nd, 15% on As and 12% on O. A mode can be low because its atoms are heavy, so these shares needn't show which atom is held most loosely.", "A separate calculation of its harmonic spectrum, by frozen waves, found no imaginary mode at its own wavevectors."]}, "run_times": {"this_property": ["Drawing of randomly displaced supercells: 2 s on 4 vCPUs (AMD EPYC).", "Our DFT code, r²SCAN single point, 44 runs: from 5 s (60 atoms, 6 k-points) to 16 s (60 atoms, 12 k-points) on 16 vCPUs (AMD EPYC), summing to 7.2 min.", "Our DFT code, r²SCAN single point, 78 runs: from 12 s (36 atoms, 2×2×2 k-mesh) to 28 s (48 atoms, 2×2×2 k-mesh) on 4 vCPUs (AMD EPYC), summing to 25 min.", "Our DFT code, r²SCAN DFPT permittivity and Born charges with their ground state (12 atoms, 75 k-points, 144-point k-mesh for the field's response in a reduced basis, 384-point k-mesh for the sum of the electric susceptibility): 6.0 min on 4 vCPUs (Intel Xeon Platinum 8375C).", "phono3py and FourPhonon, phonon Boltzmann transport with three-phonon scattering and randomly sampled four-phonon processes, after a fit of force constants to given forces (12 atoms, 810 three-phonon q-points): 4.3 min on 16 vCPUs (AMD EPYC).", "Together these used 5.1 vCPU-hours."]}}